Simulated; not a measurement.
{"formula": "Rb2BeCl4", "space_group": "P2_1/m", "property": "orbital make-up of the electronic states", "method": {"name": "r²SCAN+rVV10, with Löwdin's projections of the states", "program": "our DFT code", "known_error": "In our tests on 61 crystals, our DFT code and VASP agreed within 0.05 eV on a centre and 1 point on a share nine times in ten, but another choice of orbitals often changes a share by 10 to 60% of itself, and typically moves a centre by 0.1 eV, or by 0.3 for an early metal's d and 0.7 for a metal's p."}, "notes": ["Our DFT code projects the states on free atoms' orbitals, made orthogonal by Löwdin's method, and our own script averages over energy, so counts and shares are approximate.", "A shell's centre is the mean energy of the middle 80% of its filled states, over all its element's atoms, and its marks are the means around their 10% and 90% points. Its count includes its share of the bonds, so a formally empty shell has one too.", "Energies are from the valence-band top, and states are counted down to −17 eV. A shell may have gaps between its marks, so its centre is a mean and needn't be a level. Weight in a distant band can pull a mark far out, and the centre too.", "The shares of the highest filled and the lowest empty state are means over any states that are degenerate with them. Those within 0.3 eV can differ, since a flatter band nearby can outweigh that state.", "These states are calculated without spin–orbit coupling, which would split Rb 4p.", "The remaining notes are on the crystal's structure and ground state.", "The gap of a halide in r²SCAN+rVV10 is typically 25 to 35% too narrow, by our tests."], "caution": "Some of these results are doubtful; see the notes after them.", "values": {"filled_shells": {"Rb 4p": {"electrons_per_atom": 6.0, "centre_eV": -8.38, "lower_mark_eV": -8.5, "upper_mark_eV": -8.2}, "Cl 3p": {"electrons_per_atom": 5.6, "centre_eV": -1.1, "lower_mark_eV": -2.7, "upper_mark_eV": -0.2}}, "shares_within_0.3_eV_of_the_valence_band_top_percent": {"Cl 3p": 99, "the rest": 1}, "shares_within_0.3_eV_of_the_conduction_band_bottom_percent": {"Cl 3p": 2, "the rest": 98}, "shares_of_the_highest_filled_state_percent": {"Cl 3p": 99, "the rest": 1}, "shares_of_the_lowest_empty_state_percent": {"the rest": 100}}, "structure": {"cell": {"a": 6.513, "b": 6.812, "c": 9.153, "beta": 110.02}, "sites": [["Rb", "2e", 0.1985, 0.25, 0.0289], ["Rb", "2e", 0.3448, 0.25, 0.6011], ["Be", "2e", 0.8284, 0.25, 0.2294], ["Cl", "2e", 0.6082, 0.25, 0.3413], ["Cl", "2e", 0.6729, 0.25, 0.9895], ["Cl", "4f", -0.0202, 0.5093, 0.7132]], "relaxed_in": "r²SCAN+rVV10", "starting_structure": "a calculated one, made by putting other elements into a structure from the Materials Project or the Crystallography Open Database and relaxing it with the learned potential PET-OMat"}, "ground_state": {"method": "r²SCAN+rVV10", "program": "our DFT code", "energy_above_hull_meV_per_atom": 13, "magnetic_order": "none"}, "notes_on_the_results": {"notes": ["The highest energy at which Rb 4p holds most of the states is −8.12 eV, and the next band begins 4.50 eV above that.", "The rest of the states lies in shells that aren't named, such as most elements' outer s, or in no orbital, as between the atoms. At the conduction-band bottom it is so large that the named shells are a poor description. Most metals' empty p shells aren't projected on, so their neighbours' counts and shares take in part of that weight.", "The remaining notes are on the crystal's structure and ground state.", "The crystal's relaxation moved far from the starting structure.", "The crystal lies 13 meV per atom above another structure of this formula, one built by analogy with a form of Rb₂ZnCl₄, in space group Pnma."]}, "run_times": {"this_property": ["Our DFT code, r²SCAN+rVV10 single point with density of states (14 atoms, 48 k-points, 504-point k-mesh for the density of states): 49 s on 16 vCPUs (Intel Xeon)."]}}